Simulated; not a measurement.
{"formula": "Zr2Ru5Si3", "space_group": "Cmc2_1", "property": "plasma frequency and Fermi velocity", "method": {"name": "r²SCAN", "program": "The DFT code and BoltzTraP2 26.3.1", "known_error": "In our tests on 28 metals, its plasma frequencies missed the measured ones by 13% in the median and were mostly too high, most of all in the magnets Fe and FeSn, at 1.7 and 2.6 times the measured."}, "notes": ["BoltzTraP2 interpolated the bands from 2248 irreducible k-points. The sums over the Fermi surface are at 300 K, without spin–orbit coupling. The plasma frequency is Drude's, unscreened. All electrons are taken to have one mean free path λ, which isn't calculated. Correlations that make electrons heavier are left out."], "structure": {"cell": {"a": 4.058, "b": 23.655, "c": 6.177}, "sites": [["Zr", "4a", 0, 0.0154, 0], ["Zr", "4a", 0, 0.3267, 0.0095], ["Ru", "4a", 0, 0.0995, 0.3463], ["Ru", "4a", 0, 0.2053, 0.2284], ["Ru", "4a", 0, 0.2082, 0.8048], ["Ru", "4a", 0, 0.3722, 0.509], ["Ru", "4a", 0, 0.4451, 0.1539], ["Si", "4a", 0, 0.1094, 0.7449], ["Si", "4a", 0, 0.273, 0.5138], ["Si", "4a", 0, 0.4516, 0.7736]], "relaxed_in": "r²SCAN", "starting_structure": "a calculated one from the Alexandria database"}, "values": {"plasma_frequency_eV": 1.76, "rms_fermi_velocity_1e5_m_per_s": 1.62, "resistivity_times_mean_free_path_1e-16_ohm_m2": 29.4, "lowest_plasma_frequency_eV": 1.31, "highest_plasma_frequency_eV": 2.2, "resistivity_times_mean_free_path_along_best_axis_1e-16_ohm_m2": 20.8, "resistivity_times_mean_free_path_along_worst_axis_1e-16_ohm_m2": 48.4}, "ground_state": {"method": "r²SCAN", "program": "dft", "energy_above_hull_meV_per_atom": 50, "magnetic_order": "none"}, "notes_on_the_results": {"notes": ["The plasma frequency is 2.20 eV along a, 1.68 along c and 1.31 along b, with a root mean square of 1.76. On their own k-mesh, these sums have 0.67 states per eV and atom at the Fermi level.", "The resistivity times λ is 20.8 × 10⁻¹⁶ Ω m² along a, 30.2 along c and 48.4 along b, with a harmonic mean of 29.4."]}, "run_times": {"this_property": ["r²SCAN single point with band energies, 12 runs (20 atoms, 160 k-points): from 23 s (bands at 68 k-points) to 2.4 min (bands at 432 k-points) on 16 vCPUs, summing to 14 min.", "BoltzTraP2, band interpolation and Boltzmann transport, 5 runs (20 atoms, 11 bands): from 3 s (68 irreducible k-points) to 28 s (2,248 irreducible k-points) on 4 vCPUs (Intel Xeon), summing to 48 s.", "Together these used 3.8 vCPU-hours."]}}